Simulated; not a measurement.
{"formula": "Tl2Pb2US6", "space_group": "C2/m", "property": "orbital make-up of the electronic states", "method": {"name": "r²SCAN+rVV10, with Löwdin's projections of the states", "program": "our DFT code", "known_error": "In our tests on 61 crystals, our DFT code and VASP agreed within 0.05 eV on a centre and 1 point on a share nine times in ten, but another choice of orbitals often changes a share by 10 to 60% of itself, and typically moves a centre by 0.1 eV, or by 0.3 for an early metal's d and 0.7 for a metal's p."}, "notes": ["Our DFT code projects the states on free atoms' orbitals, made orthogonal by Löwdin's method, and our own script averages over energy, so counts and shares are approximate.", "A shell's centre is the mean energy of the middle 80% of its filled states, over all its element's atoms, and its marks are the means around their 10% and 90% points. Its count includes its share of the bonds, so a formally empty shell has one too.", "Energies are from the valence-band top, and states are counted down to −12 eV, or −17 for Tl 6s, Tl 6p, Pb 6s, Pb 6p, U 6d and S 3p. A shell may have gaps between its marks, so its centre is a mean and needn't be a level. Weight in a distant band can pull a mark far out, and the centre too.", "In reality the 5f states of U are much changed by spin–orbit coupling and by correlation, which are left out, so their figures are only a rough guide.", "The shares of the highest filled and the lowest empty state are means over any states that are degenerate with them. Those within 0.3 eV can differ, since a flatter band nearby can outweigh that state.", "The rest of the states lies in shells that aren't named, such as most elements' outer s, or in no orbital, as between the atoms. Most metals' empty p shells aren't projected on, so their neighbours' counts and shares take in part of that weight.", "The d shell of U is wide enough to take in part of the neighbours' states, so its weight in the filled states can be too high.", "These states are calculated without spin–orbit coupling, which would split Pb 6p and Tl 6p.", "The remaining notes are on the crystal's structure and ground state.", "Without spin–orbit coupling, the gap in r²SCAN+rVV10 of a compound of Pb, Bi or Po can be far wider than the real one, as it is in PbTe and Bi₂Te₃.", "With spin–orbit coupling a gap in r²SCAN+rVV10 is usually too narrow, so it needn't be nearer the real one than the gap without."], "values": {"filled_shells": {"Tl 6s": {"electrons_per_atom": 1.9, "centre_eV": -3.68, "lower_mark_eV": -5.1, "upper_mark_eV": -0.3}, "Tl 6p": {"electrons_per_atom": 0.9, "centre_eV": null, "lower_mark_eV": null, "upper_mark_eV": -1.0}, "Pb 6s": {"electrons_per_atom": 1.9, "centre_eV": -6.23, "lower_mark_eV": -8.9, "upper_mark_eV": -0.5}, "Pb 6p": {"electrons_per_atom": 1.5, "centre_eV": null, "lower_mark_eV": null, "upper_mark_eV": -1.3}, "U 6d": {"electrons_per_atom": 2.9, "centre_eV": null, "lower_mark_eV": null, "upper_mark_eV": -0.6}, "U 5f": {"electrons_per_atom": 2.8, "centre_eV": -0.95, "lower_mark_eV": -2.5, "upper_mark_eV": -0.2}, "S 3p": {"electrons_per_atom": 4.4, "centre_eV": -1.72, "lower_mark_eV": -3.9, "upper_mark_eV": -0.5}}, "shares_within_0.3_eV_of_the_valence_band_top_percent": {"S 3p": 51, "U 5f": 19, "Tl 6s": 11, "Pb 6s": 10, "U 6d": 5, "Tl 6p": 1, "Pb 6p": 1, "the rest": 2}, "shares_within_0.3_eV_of_the_conduction_band_bottom_percent": {"U 5f": 96, "Pb 6p": 2, "S 3p": 2, "the rest": 1}, "shares_of_the_highest_filled_state_percent": {"S 3p": 53, "U 5f": 29, "Pb 6s": 16, "Tl 6p": 1, "Tl 6s": 1, "the rest": 1}, "shares_of_the_lowest_empty_state_percent": {"U 5f": 98, "Pb 6p": 1, "the rest": 1}}, "structure": {"cell": {"a": 7.238, "b": 12.274, "c": 7.566, "beta": 109.08}, "sites": [["Tl", "4g", 0, 0.1745, 0], ["Pb", "4h", 0, 0.332, 0.5], ["U", "2c", 0, 0, 0.5], ["S", "4i", 0.2135, 0, 0.2878], ["S", "8j", 0.2175, 0.1483, 0.7036]], "relaxed_in": "r²SCAN+rVV10", "starting_structure": "a calculated one from the Alexandria database"}, "ground_state": {"method": "r²SCAN+rVV10", "program": "our DFT code", "energy_above_hull_meV_per_atom": 47, "magnetic_order": "none"}, "notes_on_the_results": {"notes": ["Part of Tl 6p lies far down, among the s bands, which pull its lower mark down to −11.7 eV, and can pull its centre too, which comes out at −3.97 eV, so neither is given as a value.", "Part of Pb 6p lies far down, among the s bands, which pull its lower mark down to −11.6 eV, and can pull its centre too, which comes out at −3.61 eV, so neither is given as a value.", "Part of U 6d lies far down, among the s bands, which pull its lower mark down to −11.9 eV, and can pull its centre too, which comes out at −4.40 eV, so neither is given as a value."]}, "run_times": {"this_property": ["Our DFT code, r²SCAN+rVV10 single point with density of states (11 atoms, 100 k-points, 800-point k-mesh for the density of states): 56 s on 16 vCPUs (Intel Xeon)."]}}